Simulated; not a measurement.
{"formula": "Ta2O5", "space_group": "C2/m", "property": "band gap under pressure", "method": {"name": "r²SCAN+rVV10, from cells of slightly less and more volume with the shape and atoms relaxed, at 0 K", "program": "dft", "known_error": "In our tests of r²SCAN on nine mostly stiff crystals without moments, the gap's dE/d ln V was on average 1.0 eV from the measured one and its dE/dP 7 meV per GPa, though a soft crystal's error per GPa can be many times that."}, "notes": ["The slopes leave out spin–orbit coupling, which can change them.", "The remaining notes are on the crystal's structure and ground state.", "The gap in r²SCAN+rVV10 is typically 20 to 30% too narrow, by our tests."], "caution": "Some of these results are doubtful; see the notes after them.", "values": {"gap_slope_with_pressure_meV_per_GPa": -6.3, "gap_slope_with_log_volume_eV": 1.4, "least_direct_gap_slope_with_log_volume_eV": 3.63, "hydrostatic_bulk_modulus_GPa": 222}, "structure": {"cell": {"a": 38.951, "b": 3.83, "c": 3.868, "beta": 90.11}, "sites": [["Ta", "4i", 0.0487, 0, 0.0242], ["Ta", "4i", 0.2847, 0, 0.0279], ["Ta", "4i", 0.382, 0, 0.0299], ["O", "2a", 0, 0, 0], ["O", "4i", 0.0499, 0, 0.5059], ["O", "4i", 0.1049, 0, 0.9948], ["O", "4i", 0.2284, 0, 0.9971], ["O", "4i", 0.2834, 0, 0.51], ["O", "4i", 0.3333, 0, 0.0074], ["O", "4i", 0.3832, 0, 0.5119], ["O", "4i", 0.4383, 0, 0.0009]], "relaxed_in": "r²SCAN+rVV10", "starting_structure": "a calculated one from the Materials Project"}, "ground_state": {"method": "r²SCAN+rVV10", "program": "dft", "energy_above_hull_meV_per_atom": 34, "band_gap_eV": 2.82, "band_gap_with_spin_orbit_eV": 2.8, "magnetic_order": "none"}, "notes_on_the_results": {"notes": ["With 2% less and more volume (steps of 0.02 in ln V), and the shape and atoms relaxed, the pressure changes by +4.72 and −4.14 GPa, which is a bulk modulus of 222 GPa. Each 1% of volume changes a by 0.28%, b by 0.33% and c by 0.39%, and the angles too.", "The r²SCAN+rVV10 gap changes by −25 meV when squeezed and by +31 meV when stretched, so dE/d ln V is 1.40 eV and dE/dP is −6.3 meV per GPa.", "The least direct gap changes by −69 meV when squeezed and by +76 meV when stretched, so its dE/d ln V is 3.63 eV and its dE/dP is −16.4 meV per GPa.", "Its elastic constants didn't settle whether the structure is mechanically stable, and these results are for it with its symmetry kept.", "The remaining notes are on the crystal's structure and ground state.", "The crystal's relaxation began in space group C2 with 21 atoms in the primitive cell, and ended within 0.03 Å of the higher symmetry of space group C2/m.", "The crystal's strongest bonds, judged by their lengths, formed layers before its relaxation, and now form a three-dimensional network.", "The crystal lies 34 meV per atom above another structure of this formula, one built by analogy with a form of Nb₂O₅, in space group C2/c."]}, "run_times": {"this_property": ["r²SCAN+rVV10 relaxation in a fixed cell, 9 runs (21 atoms, 160 k-points): from 16 s (1 step) to 69 s (6 steps) on 16 vCPUs (AMD EPYC), summing to 6.7 min.", "r²SCAN+rVV10 single point with band energies, 3 runs (21 atoms, 49 k-points, bands at 48 k-points): 13 to 16 s each on 16 vCPUs (AMD EPYC), summing to 44 s.", "Together these used 2.0 vCPU-hours."]}}